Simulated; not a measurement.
{"formula": "TiAu2", "space_group": "I4/mmm", "property": "relaxed structure and ground state", "method": {"name": "revPBE+D3", "program": "dft", "in_general": "The crystal is relaxed with density functional theory in a plane-wave PAW code, using revPBE+D3, with spin. That is revPBE, a GGA functional, with the D3(BJ) correction for dispersion forces. DFT starts from a learned potential's guess (PET-MAD or PET-OMat) where that lies near the starting structure, and from the starting structure too where the guess goes far. A few collinear magnetic orders are tried wherever a moment survives, and the relaxation keeps the starting symmetry unless such an order lowers it. All this is at 0 K, for perfectly ordered crystals, without zero-point energy, spin–orbit coupling or a Hubbard U."}, "structure": {"cell": {"a": 3.388, "c": 8.474}, "sites": [["Ti", "2a", 0, 0, 0], ["Au", "4e", 0, 0, 0.3357]], "relaxed_in": "revPBE+D3", "starting_structure": "a calculated one from the Materials Project", "before_relaxation": {"space_group": "I4/mmm", "cell": {"a": 3.437, "c": 8.579}, "sites": [["Ti", "2a", 0, 0, 0], ["Au", "4e", 0, 0, 0.3356]]}}, "values": {"volume_Å3_per_atom": 16.21, "density_g_per_cm3": 15.08, "formation_energy_eV_per_atom": -0.467, "band_gap_eV": 0.0, "magnetic_order": "antiferromagnetic", "net_spin_moment_μB_per_formula_unit": 0.0, "largest_atomic_spin_moment_μB": 0.42}, "notes_on_the_results": {"notes": ["Relaxed TiAu₂: space group I4/mmm, 3 atoms in the primitive cell, 16.21 Å³ per atom, 15.08 g/cm³", "Neighbours: Ti has 10 Au (8 at 2.77 and 2 at 2.84 Å) and 4 Ti at 3.39 Å. Au has 5 Ti (4 at 2.77 and 1 at 2.84 Å) and 5 Au (1 at 2.79 and 4 at 2.80 Å).", "Formation energy: −0.467 eV per atom, from ω-Ti (space group P6/mmm; revPBE+D3 puts this form 19 meV per atom lower than hcp Ti) and fcc Au (space group Fm-3m).", "Magnetism: antiferromagnetic, with no net moment. Spins are parallel out to 4.79 Å, and opposed in all of the Ti–Ti pairs at 4.87 Å and in none at 6.78 Å. The spins form alternating (001) layers, 4.2 Å apart. The moments within atomic spheres, whose radii are about 0.4 of each atom's shortest bond and so grow with it, are Ti ±0.42 μB. DFT often gives a metal weak moments that the real one lacks, so these may not be real.", "This is the lowest state found from five collinear starts. On the structure relaxed from parallel spins, rougher runs with fewer k-points give the states these energies in meV per Ti, by the share of Ti–Ti pairs that are opposed: this order (none at 3.39 Å and all at 4.87 Å), −9.3; parallel (0.3 μB on Ti), 0; half at 3.39 Å and half at 4.87 Å (0.2 μB on Ti), +6.0; no moments, +10.1. With the full k-points, and relaxed only where that promised a gain, this state lies 8.5 meV per Ti below parallel spins. This order promised next to none, so its structure is the one to which the parallel start relaxed.", "Band gap (revPBE+D3): none, so it is a metal. The density of states at the Fermi level, averaged over about 0.1 eV, is 0.45 per eV per atom."]}, "run_times": {"this_calculation": ["revPBE+D3 single point, 8 runs: from 3 s (3 atoms, 200 k-points, spin-polarised) to 11 s (6 atoms, 2,250 k-points, spin-polarised) on 4 vCPUs (AMD EPYC), summing to 48 s.", "revPBE+D3 relaxation (3 atoms, 864 k-points, spin-polarised, 6 steps): 7 s on 4 vCPUs (AMD EPYC).", "revPBE+D3 relaxation, 2 runs (3 atoms, spin-polarised, 4 steps): 8 s (4,608 k-points) and 9 s (4,500 k-points) on 16 vCPUs (AMD EPYC).", "revPBE+D3 single point with band energies (6 atoms, 2,250 k-points, bands at 234 k-points, spin-polarised): 24 s on 16 vCPUs (AMD EPYC).", "s-dftd3, D3 dispersion energies at several volumes (3 atoms): 1 s on 4 vCPUs (AMD EPYC).", "Together these used 15 vCPU-minutes."]}}